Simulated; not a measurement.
{"formula": "ThRh3", "space_group": "Pm-3m", "property": "relaxed structure and ground state", "method": {"name": "rVV10", "program": "VASP 6.6.1", "in_general": "The crystal is relaxed with density functional theory in VASP, a plane-wave PAW code, using rVV10, a nonlocal van der Waals functional, with spin. DFT starts from a learned potential's guess (PET-MAD or PET-OMat) where that lies near the starting structure, and from the starting structure too where the guess goes far. A few collinear magnetic orders are tried wherever a moment survives, and the relaxation keeps the starting symmetry unless such an order lowers it. All this is at 0 K, for perfectly ordered crystals, without zero-point energy, spin–orbit coupling or a Hubbard U. VASP gives the energies, forces and stresses, and our own optimiser moves the atoms and the cell, with the stress corrected for the finite cutoff."}, "notes": ["Thorium has no stable isotope, so this crystal is radioactive."], "values": {"volume_Å3_per_atom": 18.24, "density_g_per_cm3": 12.31, "formation_energy_eV_per_atom": -0.686, "band_gap_eV": 0.0, "magnetic_order": "none"}, "structure": {"cell": {"a": 4.178}, "sites": [["Th", "1a", 0, 0, 0], ["Rh", "3c", 0, 0.5, 0.5]], "relaxed_in": "rVV10", "starting_structure": "a measured one from the Crystallography Open Database", "before_relaxation": {"space_group": "Pm-3m", "cell": {"a": 4.146}, "sites": [["Th", "1a", 0, 0, 0], ["Rh", "3c", 0, 0.5, 0.5]]}}, "measured": ["Measured at an unlisted temperature: a = 4.146 Å (Murabayashi and Kleykamp, Journal of the Less-Common Metals 39, 235, 1975; COD 1522560). The relaxed volume is 2.3% larger."], "notes_on_the_results": {"notes": ["Relaxed ThRh₃: space group Pm-3m, 4 atoms in the primitive cell, 18.24 Å³ per atom, 12.31 g/cm³", "Neighbours: Th has 12 Rh at 2.95 Å [cuboctahedron]. Rh has 4 Th at 2.95 Å and 8 Rh at 2.95 Å [cuboctahedron].", "Formation energy: −0.686 eV per atom, from fcc Th (space group Fm-3m) and fcc Rh (space group Fm-3m).", "Magnetism: no moments. No lower state came from starting with parallel or opposed spins.", "Band gap (rVV10): none, so it is a metal. The density of states at the Fermi level, averaged over about 0.1 eV, is 0.91 per eV per atom."]}, "run_times": {"this_calculation": ["VASP, rVV10 single point, 8 runs (light settings): from 18 s (4 atoms, 432 k-points) to 2.0 min (4 atoms, 500 k-points, spin-polarised) on 16 vCPUs, summing to 9.0 min.", "The learned potential PET-OMat, finite-difference Hessian to precondition DFT's relaxation, 2 runs (4 atoms): 6 to 8 s each on 4 vCPUs (AMD EPYC).", "VASP, rVV10 relaxation, 2 runs (4 atoms, 3 steps): 52 s (256 k-points) and 1.9 min (1,458 k-points) on 16 vCPUs.", "VASP, rVV10 single point with band energies (4 atoms, 686 k-points, bands at 78 k-points): 50 s on 16 vCPUs (Intel Xeon).", "Together these used 3.4 vCPU-hours."]}}